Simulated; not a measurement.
{"formula": "Y8As3NSe4", "space_group": "R-3m", "property": "orbital make-up of the electronic states", "method": {"name": "r²SCAN, with Löwdin's projections of the states", "program": "our DFT code", "known_error": "In our tests on 61 crystals, our DFT code and VASP agreed within 0.05 eV on a centre and 1 point on a share nine times in ten, but another choice of orbitals often changes a share by 10 to 60% of itself, and typically moves a centre by 0.1 eV, or by 0.3 for an early metal's d and 0.7 for a metal's p."}, "notes": ["Our DFT code projects the states on free atoms' orbitals, made orthogonal by Löwdin's method, and our own script averages over energy, so counts and shares are approximate.", "A shell's centre is the mean energy of the middle 80% of its filled states, over all its element's atoms, and its marks are the means around their 10% and 90% points. Its count includes its share of the bonds, so a formally empty shell has one too.", "What a shell has below the lowest energy that is counted, as in the 2s bands of N, O and F, is left out, so its count can be short.", "Energies are from the Fermi level, and states are counted down to −12 eV, or −17 for As 4s. A shell may have gaps between its marks, so its centre is a mean and needn't be a level. Weight in a distant band can pull a mark far out, and the centre too.", "Densities of states are of both spins, and are converged to about 5%, except beside narrow peaks and in dips. Those at the Fermi level are averaged over about 0.1 eV, so beside a steep edge they take in its tail.", "The rest of the states lies in shells that aren't named, such as most elements' outer s, or in no orbital, as between the atoms. Most metals' empty p shells aren't projected on, so their neighbours' counts and shares take in part of that weight.", "The d shell of Y is wide enough to take in part of the neighbours' states, so its weight in the filled states and at the Fermi level can be too high.", "These states are calculated without spin–orbit coupling, which would split Se 4p."], "values": {"filled_shells": {"Y 4d": {"electrons_per_atom": 1.9, "centre_eV": -3.4, "lower_mark_eV": -7.1, "upper_mark_eV": -0.4}, "As 4s": {"electrons_per_atom": 1.5, "centre_eV": -11.49, "lower_mark_eV": -11.7, "upper_mark_eV": -11.0}, "As 4p": {"electrons_per_atom": 3.9, "centre_eV": -3.35, "lower_mark_eV": -4.8, "upper_mark_eV": -2.5}, "N 2p": {"electrons_per_atom": 4.2, "centre_eV": -3.72, "lower_mark_eV": -4.4, "upper_mark_eV": -3.1}, "Se 4p": {"electrons_per_atom": 4.7, "centre_eV": -4.67, "lower_mark_eV": -5.8, "upper_mark_eV": -3.1}}, "states_at_the_fermi_level_per_eV_per_atom": 0.34, "mean_states_per_eV_per_atom_in_ranges_from_the_fermi_level": {"−1.5 to 0 eV": 0.17, "−0.3 to 0 eV": 0.33, "0 to 0.3 eV": 0.34, "0 to 1.5 eV": 0.47}, "shares_at_the_fermi_level_percent": {"Y 4d": 84, "Se 4p": 5, "As 4p": 4, "N 2p": 1, "the rest": 5}, "states_at_the_fermi_level_per_eV_per_atom_of_its_element": {"Y 4d": 0.58, "As 4s": 0.004, "As 4p": 0.073, "N 2p": 0.047, "Se 4p": 0.074}}, "structure": {"cell": {"a": 8.014, "c": 19.927}, "sites": [["Y", "6c", 0, 0, 0.246], ["Y", "18h", 0.154, 0.846, 0.5735], ["As", "9d", 0.5, 0, 0.5], ["N", "3b", 0, 0, 0.5], ["Se", "3a", 0, 0, 0], ["Se", "9e", 0.5, 0, 0]], "relaxed_in": "r²SCAN", "starting_structure": "a calculated one from the Alexandria database"}, "ground_state": {"method": "r²SCAN", "program": "our DFT code", "energy_above_hull_meV_per_atom": 73, "magnetic_order": "none"}, "notes_on_the_results": {"notes": ["Within 1.5 eV of the Fermi level the density of states, per eV and atom and averaged over about 0.1 eV, is highest (0.75) at +1.40 eV. Unaveraged, it is under 0.002, as in a gap or a very light band, from about −1.82 to −1.47 eV."]}, "run_times": {"this_property": ["Our DFT code, r²SCAN single point with density of states (16 atoms, 6×6×6 k-mesh, 10×10×10 k-mesh for the density of states): 53 s on 16 vCPUs (Intel Xeon)."]}}